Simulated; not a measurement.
{"formula": "Na2ScSbS4", "space_group": "Imma", "property": "orbital make-up of the electronic states", "method": {"name": "r²SCAN, with Löwdin's projections of the states", "program": "our DFT code", "known_error": "In our tests on 61 crystals, our DFT code and VASP agreed within 0.05 eV on a centre and 1 point on a share nine times in ten, but another choice of orbitals often changes a share by 10 to 60% of itself, and typically moves a centre by 0.1 eV, or by 0.3 for an early metal's d and 0.7 for a metal's p."}, "notes": ["Our DFT code projects the states on free atoms' orbitals, made orthogonal by Löwdin's method, and our own script averages over energy, so counts and shares are approximate.", "A shell's centre is the mean energy of the middle 80% of its filled states, over all its element's atoms, and its marks are the means around their 10% and 90% points. Its count includes its share of the bonds, so a formally empty shell has one too.", "Energies are from the valence-band top, and states are counted down to −17 eV. A shell may have gaps between its marks, so its centre is a mean and needn't be a level. Weight in a distant band can pull a mark far out, and the centre too.", "The shares of the highest filled and the lowest empty state are means over any states that are degenerate with them. Those within 0.3 eV can differ, since a flatter band nearby can outweigh that state.", "The rest of the states lies in shells that aren't named, such as most elements' outer s, or in no orbital, as between the atoms. Most metals' empty p shells aren't projected on, so their neighbours' counts and shares take in part of that weight.", "The d shell of Sc is wide enough to take in part of the neighbours' states, so its weight in the filled states can be too high.", "These states are calculated without spin–orbit coupling, which would split Sb 5p.", "The remaining notes are on the crystal's structure and ground state.", "The gap in r²SCAN is typically 20 to 30% too narrow, by our tests."], "structure": {"cell": {"a": 7.754, "b": 7.909, "c": 11.111}, "sites": [["Na", "4a", 0, 0, 0], ["Na", "4c", 0.25, 0.25, 0.25], ["Sc", "4d", 0.25, 0.25, 0.75], ["Sb", "4b", 0, 0, 0.5], ["S", "8h", 0, 0.0246, 0.7449], ["S", "8i", 0.2437, 0.25, 0.5146]], "relaxed_in": "r²SCAN", "starting_structure": "a calculated one from the Alexandria database"}, "values": {"filled_shells": {"Sc 3d": {"electrons_per_atom": 1.6, "centre_eV": null, "lower_mark_eV": null, "upper_mark_eV": -1.2}, "Sb 5s": {"electrons_per_atom": 1.9, "centre_eV": -8.01, "lower_mark_eV": -13.5, "upper_mark_eV": -0.6}, "Sb 5p": {"electrons_per_atom": 2.2, "centre_eV": null, "lower_mark_eV": null, "upper_mark_eV": -3.1}, "S 3p": {"electrons_per_atom": 4.9, "centre_eV": -2.8, "lower_mark_eV": -4.7, "upper_mark_eV": -1.4}}, "shares_within_0.3_eV_of_the_valence_band_top_percent": {"S 3p": 71, "Sb 5s": 21, "Sc 3d": 4, "Sb 5p": 1, "the rest": 3}, "shares_within_0.3_eV_of_the_conduction_band_bottom_percent": {"Sc 3d": 62, "Sb 5p": 18, "S 3p": 7, "the rest": 13}, "shares_of_the_highest_filled_state_percent": {"S 3p": 77, "Sb 5s": 21, "the rest": 2}, "shares_of_the_lowest_empty_state_percent": {"Sc 3d": 84, "S 3p": 3, "the rest": 12}}, "ground_state": {"method": "r²SCAN", "program": "our DFT code", "energy_above_hull_meV_per_atom": 38, "magnetic_order": "none"}, "notes_on_the_results": {"notes": ["Part of Sc 3d lies far down, among the s bands, which pull its lower mark down to −9.7 eV, and can pull its centre too, which comes out at −3.19 eV, so neither is given as a value.", "Part of Sb 5p lies far down, among the s bands, which pull its lower mark down to −12.8 eV, and can pull its centre too, which comes out at −5.29 eV, so neither is given as a value."]}, "run_times": {"this_property": ["Our DFT code, r²SCAN single point with density of states (16 atoms, 5×5×5 k-mesh, 10×10×10 k-mesh for the density of states): 40 s on 16 vCPUs (Intel Xeon)."]}}